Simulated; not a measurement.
{"formula": "Sr2YIrO6", "space_group": "Fm-3m", "property": "relaxed structure and formation energy", "method": {"name": "r²SCAN", "program": "our DFT code", "known_error": "On oxides and halides in our tests, it missed measured formation enthalpies by 0.07 eV per atom and volumes by 1% on average. Its competing phases and elements may have used any of our builds. Put on one zero, their energies agreed within 0.13 meV per atom in nine of ten, but about one magnetic run in fifty ended in another state."}, "notes": ["A learned potential took the relaxation's first steps, and DFT finished it. No distortion of lower symmetry was looked for, except any that an order of spins or orbitals brings, so the crystal may be unstable against one.", "The values with spin–orbit coupling rest on a further run, with no atom moved and the spins started along c. All the others leave it out. In our tests on six compounds, our DFT code and VASP differed by 0.01 eV per atom on average in the coupling's effect on the formation energy.", "The hull is built from a list of measured and predicted phases of these elements, in the same method. Most of those were relaxed by a learned potential and then loosely by DFT, which in a few left the potential's cell as it was.", "In our tests the cohesive energies of 22 transition metals missed by 0.4 eV per atom on average, and a compound carries its elements' errors in proportion.", "The states at the Fermi level are averaged over about 0.1 eV.", "The formation energy is relative to fcc Sr (ferromagnetic in r²SCAN, unlike the real metal; the moments lower that metal by about 8 meV per Sr atom), hcp Y (ferromagnetic in r²SCAN, unlike the real metal; the moments lower that metal by about 40 meV per Y atom), fcc Ir and O₂ molecules.", "Without a U, r²SCAN can turn an insulating oxide or halide with moments into a metal.", "The magnetic orders were compared without spin–orbit coupling, which is strong on Ir, and can change which is lowest.", "r²SCAN can give a metal moments that are too large, or that the real one lacks, and can choose the wrong order."], "caution": "Some of these results are doubtful; see the notes after them.", "values": {"formation_energy_eV_per_atom": -2.57, "energy_above_hull_meV_per_atom": 33, "cohesive_energy_eV_per_atom": 5.76, "band_gap_eV": 0.0, "states_at_fermi_level_per_eV_per_atom": 0.28, "unenhanced_sommerfeld_coefficient_mJ_per_K2_per_mol_of_atoms": 0.66, "density_g_per_cm3": 6.57, "volume_Å3_per_atom": 13.96, "magnetic_order": "ferromagnetic", "kind_of_order_is_decided_in_this_method": true, "net_moment_μB_per_formula_unit": 2.0, "formation_energy_with_spin_orbit_eV_per_atom": -2.586, "band_gap_with_spin_orbit_eV": 0.0, "states_at_fermi_level_with_spin_orbit_per_eV_per_atom": 0.22, "dimensions_of_bonding": 3, "is_polar": false, "nearest_neighbours_Å": {"Ir–O": 1.94, "Y–O": 2.17, "Sr–O": 2.91}, "neighbours": {"Sr": "12 O at 2.91 Å [SrO₁₂ cuboctahedron]", "Y": "6 O at 2.17 Å [YO₆ octahedron]", "Ir": "6 O at 1.94 Å [IrO₆ octahedron]", "O": "1 Ir at 1.94 Å, 1 Y at 2.17 Å and 4 Sr at 2.91 Å"}, "shortest_distances_of_other_pairs_Å": {"Sr–Y": 3.57, "Sr–Ir": 3.57}, "lowest_mixture_of_other_formulas": [{"formula": "Sr5Ir3O12", "space_group": "P-62m", "share_of_atoms": 0.5, "formation_energy_eV_per_atom": -2.079, "structure_is_by_analogy": true}, {"formula": "Y2O3", "space_group": "Ia-3", "share_of_atoms": 0.25, "formation_energy_eV_per_atom": -3.871, "structure_is_from": "the Materials Project"}, {"formula": "Sr3IrO6", "space_group": "P1", "share_of_atoms": 0.25, "formation_energy_eV_per_atom": -2.306, "structure_is_by_analogy": true}], "energy_above_that_mixture_meV_per_atom": 14}, "structure": {"cell": {"a": 8.234}, "sites": [["Sr", "8c", 0.25, 0.25, 0.25], ["Y", "4a", 0, 0, 0], ["Ir", "4b", 0.5, 0.5, 0.5], ["O", "24e", 0.2641, 0, 0]], "relaxed_in": "r²SCAN", "before_relaxation": {"source": "a calculated one from the Open Quantum Materials Database", "space_group": "Fm-3m", "cell": {"a": 8.238}, "sites": [["Sr", "8c", 0.25, 0.25, 0.25], ["Y", "4a", 0, 0, 0], ["Ir", "4b", 0.5, 0.5, 0.5], ["O", "24e", 0.2632, 0, 0]]}}, "notes_on_the_results": {"notes": ["Through its 12 O, Sr shares faces with 6 Sr, 4 Y and 4 Ir, and corners with 12 Sr. Through its 6 O, Y shares faces with 8 Sr, and corners with 6 Ir. Through its 6 O, Ir shares faces with 8 Sr, and corners with 6 Y.", "The crystal lies 33 meV per atom above another structure of this formula, one from the Materials Project in space group P2_1/c. That structure has a formation energy of −2.603 eV per atom and 13.7 Å³ per atom, and is listed with 20 atoms in its primitive cell. On its own mesh of k-points, that structure's gap is zero in r²SCAN (a full calculation may find another magnetic order, and a gap that differs by about 1 eV). The Materials Project or the COD lists a sample in that space group.", "The Ir ions lie on a symmetry axis and, by a rough count from the net moment, may have their d level partly filled. Uniform strains that split it led to no clearly lower state, but no run started from a Jahn–Teller distortion that alternates from ion to ion. So r²SCAN could have missed a gap that needs such a distortion, or an order of the orbitals or charges.", "It has no gap, as the valence and conduction bands overlap, by at least 0.65 eV.", "With spin–orbit coupling it has no gap, as the valence and conduction bands, of both spins together, overlap by at least 0.52 eV. Without it there is none, as they overlap by at least 0.65 eV. The two overlaps come from different k-points, so a change in them needn't all be the coupling's.", "By the formula's charges, its Ir has four 5d electrons, and in an octahedron spin–orbit coupling usually leaves such an ion with no moment (J = 0). So the real crystal may well have no moments on Ir, and no order of them. In our tests K₂OsBr₆ and Ba₂YIrO₆ kept their moments even with the coupling, though both are really non-magnetic (Warzanowski et al., doi:10.1103/PhysRevB.108.125120, 2023; and Hammerath et al., arXiv:1707.06027, 2017)."]}, "run_times": {"relaxation_and_ground_state": ["The learned potential PET-MAD, first guess at the structure, which DFT may not use (10 atoms): 12 s on 4 vCPUs (AMD EPYC).", "Our DFT code, r²SCAN single point, 14 runs: from 5 s (10 atoms, 6×6×6 k-mesh, light settings) to 29 s (20 atoms, 108 k-points, spin-polarised, light settings) on 4 vCPUs (AMD EPYC), summing to 2.6 min.", "Our DFT code, r²SCAN single point, 4 runs (spin-polarised): from 13 s (20 atoms, 300 k-points) to 39 s (40 atoms, 256 k-points) on 16 vCPUs (AMD EPYC), summing to 86 s.", "Our DFT code, r²SCAN relaxation, 5 runs (spin-polarised): from 7 s (10 atoms, 7×7×7 k-mesh, 4 steps) to 34 s (20 atoms, 150 k-points, 14 steps) on 16 vCPUs (AMD EPYC), summing to 1.8 min.", "Our DFT code, r²SCAN single point with band energies, 2 runs (10 atoms, 1,024 k-points, spin-polarised): 11 s (bands at 68 k-points) and 19 s (bands at 200 k-points) on 16 vCPUs (AMD EPYC).", "Our DFT code, r²SCAN single point with band energies, 3 runs (10 atoms, 1,024 k-points, spin-polarised): from 14 s (bands at 9 k-points) to 18 s (bands at 15 k-points) on 4 vCPUs (AMD EPYC), summing to 47 s.", "Our DFT code, r²SCAN single point with density of states (10 atoms, 5×5×5 k-mesh, 10×10×10 k-mesh for the density of states, spin-polarised): 13 s on 4 vCPUs (AMD EPYC).", "Our DFT code, r²SCAN+SOC single point with density of states (10 atoms, 5×5×5 k-mesh, 10×10×10 k-mesh for the density of states): 23 s on 16 vCPUs (AMD EPYC).", "Our DFT code, r²SCAN+SOC single point with band energies (10 atoms, 5×5×5 k-mesh, bands at 13 k-points): 25 s on 4 vCPUs (AMD EPYC).", "Together these used 83 vCPU-minutes."]}}